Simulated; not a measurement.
{"formula": "Ti3FeCu2Al3", "space_group": "P-62m", "property": "electric field gradients and quadrupole couplings", "method": {"name": "r²SCAN", "program": "dft", "known_error": "In our tests on 74 crystals, 83 quadrupole couplings of various elements lay typically 10% from the measured ones, and within 25% four times in five, though small ones can be far off."}, "notes": ["The gradients are for atoms at rest. Vzz is the tensor's principal value of largest size. A coupling is the size of eQVzz/h, for the isotope's tabulated quadrupole moment Q (Stone, IAEA, INDC(NDS)-0833, 2021).", "The remaining notes are on the crystal's structure and ground state.", "r²SCAN puts the magnetic metals Cr, Fe and Co too low in energy beside many of their compounds, so one that has been made can seem unstable, most of all where that element is among its competing phases."], "caution": "Some of these results are doubtful; see the notes after them.", "values": {"sites": {"Ti": {"Vzz_1e21_V_per_m2": -1.85, "asymmetry": 0.96, "isotope": "49Ti", "quadrupole_coupling_size_MHz": 11.1, "highest_NQR_line_MHz": 2.14}, "Fe": {"Vzz_1e21_V_per_m2": 4.93, "asymmetry": 0.0}, "Cu": {"Vzz_1e21_V_per_m2": -0.26, "asymmetry": 0.0, "Vzz_axis": "along c (towards a neighbouring Cu)", "isotope": "63Cu", "quadrupole_coupling_size_MHz": 1.4, "highest_NQR_line_MHz": 0.702}, "Al": {"Vzz_1e21_V_per_m2": -1.39, "asymmetry": 0.54, "isotope": "27Al", "quadrupole_coupling_size_MHz": 4.94, "highest_NQR_line_MHz": 1.41}}}, "structure": {"cell": {"a": 7.155, "c": 2.923}, "sites": [["Ti", "3f", 0.2635, 0, 0], ["Fe", "1b", 0, 0, 0.5], ["Cu", "2c", "1/3", "2/3", 0], ["Al", "3g", 0.6097, 0, 0.5]], "relaxed_in": "r²SCAN", "starting_structure": "a calculated one from the Alexandria database"}, "ground_state": {"method": "r²SCAN", "program": "dft", "energy_above_hull_meV_per_atom": 104, "magnetic_order": "none"}, "notes_on_the_results": {"notes": ["By Löwdin's projections, Cu's d orbitals hold 9.69 electrons, and dxy + dx²−y² − (dxz + dyz)/2 − dz² is −0.08, with z along the axis of Vzz. These counts move charge from anions to cations, so they compare only between sites with like neighbours, and to about 0.03 electron. A positive imbalance makes Vzz more positive, but uneven p orbitals, which aren't counted, often outweigh it.", "At Ti, Fe and Al, a coarser mesh of k-points may change the gradient by up to a quarter, or by 0.04 × 10²¹ V/m² where it is small.", "Where the asymmetry is near 1, Vzz's sign and axis say little."]}, "run_times": {"this_property": ["r²SCAN single point with electric field gradients (9 atoms, 4,032 k-points): 24 s on 16 vCPUs (AMD EPYC).", "r²SCAN single point with electric field gradients (9 atoms, 1,782 k-points): 38 s on 4 vCPUs (AMD EPYC).", "r²SCAN single point (9 atoms, 833 k-points): 24 s on 4 vCPUs (AMD EPYC).", "Together these used 11 vCPU-minutes."]}}